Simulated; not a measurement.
{"formula": "Ba2BiSbO6", "space_group": "R-3", "property": "point defect", "of": {"defect": "Bi vacancy"}, "method": {"name": "r²SCAN supercell at one k-point, searched from several starting structures in PBEsol, corrected for its size, and set against HSE06's band edges", "program": "VASP 6.6.1, with our DFT code for the band edges and the permittivity, and pydefect 0.10.1 for the correction"}, "notes": ["Charges from +1 to −3 were calculated, in a supercell of 60 atoms whose images lie 10.4 Å apart. There, at one mean-value k-point, away from Γ, VASP relaxed 24 defect structures with PBEsol, and then, with r²SCAN, the best at each charge that the defect held. A relaxation stops, often at its first step in the second functional, once it is predicted to gain under 4 meV more in the first or 8 meV in the second, and that gain is counted. One that runs out of steps may have up to 50 meV left. The size correction (after Kumagai and Oba) uses a static permittivity of 29 to 35 by axis.", "At a charge of −1 or above, the vacancy's holes can bond the anions around it in many ways. So further starting structures brought those anions together, or moved one towards the empty site. The most promising new structures, if any, were also relaxed in r²SCAN, and count where it finds them clearly lower. A still lower one isn't ruled out.", "The remaining notes are on the crystal's structure and ground state.", "With spin–orbit coupling a gap in r²SCAN is usually too narrow, so it needn't be nearer the real one than the gap without."], "caution": "Some of these results are doubtful; see the notes after them.", "structure": {"cell": {"a": 6.08, "c": 14.73}, "sites": [["Ba", "6c", 0, 0, 0.251], ["Bi", "3a", 0, 0, 0], ["Sb", "3b", 0, 0, 0.5], ["O", "18f", 0.027, 0.4679, 0.2448]], "relaxed_in": "r²SCAN", "starting_structure": "a measured one from the Crystallography Open Database"}, "values": {"host_band_gap_eV": 2.87, "stable_charges": [-1, -3], "further_charges_may_be_stable": true, "transition_levels": [{"charges": "-1/-3", "above_valence_band_eV": 0.57, "below_conduction_band_eV": 2.29}], "formation_energy_with_fermi_level_at_valence_band_top_eV": {"-1": 2.67, "-3": 3.81}, "formation_energy_with_fermi_level_in_mid_gap_eV": -0.49, "growth_for_these_energies": {"favours_the_defect": "most", "chemical_potentials_from_elements_at_0_K_eV": {"Bi": -2.08}, "in_equilibrium_with": ["O₂ gas at 1000 K and 1 bar", "solid Ba₄Sb₂O₉ (structure by analogy)"]}, "opposite_growth": {"chemical_potentials_from_elements_at_0_K_eV": {"Bi": 0.0}, "in_equilibrium_with": ["elemental Bi"], "adds_to_formation_energy_eV": 2.08}}, "ground_state": {"method": "r²SCAN", "program": "our DFT code", "energy_above_hull_meV_per_atom": 0, "magnetic_order": "none"}, "notes_on_the_results": {"notes": ["Aligned by the mean electrostatic potential, HSE06's valence-band top lies 0.41 eV below r²SCAN's, and its conduction-band bottom 0.14 eV above r²SCAN's, whose gap is 2.31 eV with the supercell's settings. These values leave out spin–orbit coupling, which narrows the ground state's gap by 0.27 eV. Unless it is said below, a deep level stays put while those edges move, so its depth changes by that edge's shift.", "The level (−1/−3) takes more than one electron at once (negative U), and there the charge −2 lies 0.47 eV higher by a hydrogen-like estimate. At a charge of +1 the hole has a wide orbital made of the band's own states, so that hole's energy is counted from the valence-band top, and moves with it from r²SCAN to HSE06.", "At a charge of −3, its 6 nearest O (at first 2.32 Å away) move about 0.1 Å outwards. At a charge of −1, its 6 nearest O (at first 2.32 Å away) move about 0.1 Å outwards. At a charge of +1, its 6 nearest O (at first 2.32 Å away) move about 0.1 Å outwards.", "The energy at a charge of +1 turns on whether one of its orbitals shifts with a band edge from r²SCAN to HSE06, so neither that nor its levels are settled. Whether a charge more positive than −1 is stable isn't known, since that turns on an energy that this method can't give.", "These numbers aren't settled, and are only for information. With the Fermi level at the valence-band top, the formation energy came out at 2.15 eV at a charge of +1. Counted from the valence-band top, the runs put the level (+1/−1) at 0.26 eV.", "O₂ is taken as no richer than at 1000 K and 1 bar, and all else is at 0 K. With the Fermi level less than 1.59 eV below the conduction-band bottom its energy is below zero, so it would form until it had pushed the Fermi level back.", "The size correction reaches 1.6 eV, so the energy at a charge of −3 is less sure. In such a compound of Bi, HSE06's gap may be too wide as well as too narrow, and the levels' depths err with it. The edges' error also passes into the formation energies of charged states, and of those with a shallow or localised carrier.", "The remaining notes are on the crystal's structure and ground state.", "Without spin–orbit coupling, a wide gap in r²SCAN of an oxide of Bi is typically within about 10% of the measured edge of absorption."], "on_the_method": {"known_error": "This sort of defect wasn't checked systematically, but donors' levels deeper than 0.1 eV were 0.4 eV from measured ones on average, and anion vacancies' 0.6 eV; formation energies were 0.5 eV off for Schottky and Frenkel pairs, nearly all in halides, and a like calculation of neutral oxygen vacancies was 0.8 eV off."}}, "run_times": {"this_property": ["Our DFT code, r²SCAN single point (10 atoms, 4×4×4 k-mesh): 6 s on 4 vCPUs (AMD EPYC).", "Our DFT code, HSE06 single point with band energies (10 atoms, 4×4×4 k-mesh, bands at 2 k-points): 34 s on 16 vCPUs (AMD EPYC).", "Our DFT code, r²SCAN single point with band energies (10 atoms, 5×5×5 k-mesh, bands at 4 k-points): 9 s on 4 vCPUs (AMD EPYC).", "Our DFT code, r²SCAN DFPT Γ-point phonons, permittivity and Born charges with their ground state (10 atoms, 4×4×4 k-mesh, further k-points of its own for the field's response): 26 s on 16 vCPUs (AMD EPYC).", "pydefect, finite-size charge corrections, 28 runs: 2 to 3 s each on 4 vCPUs, summing to 59 s.", "Its runs, timed or not, include those on the perfect crystal, and any on an element, but not those behind its hull of competing phases."]}}